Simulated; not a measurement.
{"formula": "Fe(N2H5)2(SO4)2", "space_group": "P-1", "property": "Bader charges", "method": {"name": "r²SCAN+U+rVV10 (U = 2.5 eV on Fe), with Bader's analysis of the density", "program": "our DFT code", "known_error": "In our tests on over 100 crystals, our DFT code's and VASP's mean charges of an element differed by 0.01 e in the median, and by about 0.3 e at most, in perchlorates, where our DFT code's match a calculation with all the electrons."}, "notes": ["Sites are numbered by element in the order of the structure's list, and are given only where an element's atoms differ by 0.05 e or more.", "A Bader charge is not an oxidation state: in a salt it's usually smaller, and in an alloy it also counts how the atoms share the space.", "Our own script averages the atoms' charges, and gives any maximum of the density on a bond between two like atoms of a non-metal or metalloid to those atoms.", "The remaining notes are on the crystal's structure and ground state.", "In our tests on oxides, the gap in r²SCAN with a U missed measured ones by 0.5 eV on average, and was about as often too wide as too narrow.", "r²SCAN+U+rVV10 can choose the wrong magnetic order, or give one to a crystal that really has none."], "caution": "The crystal's structure or ground state is in some doubt; see the notes after the results.", "values": {"mean_charges_e": {"Fe": 1.53, "N": -0.8, "H": 0.5, "S": 4.07, "O": -1.43}, "charges_of_unlike_sites_e": {"H1": 0.48, "H2": 0.45, "H3": 0.51, "H4": 0.52, "H5": 0.53}, "mean_basin_volumes_Å3": {"Fe": 9.7, "N": 11.2, "H": 2.5, "S": 3.6, "O": 15.5}}, "structure": {"cell": {"a": 5.353, "b": 5.735, "c": 7.339, "alpha": 93.1, "beta": 105.19, "gamma": 99.14}, "sites": [["Fe", "1a", 0, 0, 0], ["N", "2i", 0.0661, 0.8288, 0.2617], ["N", "2i", 0.2573, 0.6737, 0.2873], ["H", "2i", 0.1053, 0.274, 0.7304], ["H", "2i", 0.1271, 0.9434, 0.3826], ["H", "2i", 0.2064, 0.5451, 0.1752], ["H", "2i", 0.2751, 0.5969, 0.4144], ["H", "2i", 0.4351, 0.7776, 0.2903], ["S", "2i", 0.3656, 0.7455, 0.7799], ["O", "2i", 0.178, 0.7244, 0.8984], ["O", "2i", 0.3052, 0.5267, 0.6477], ["O", "2i", 0.3411, 0.9534, 0.6708], ["O", "2i", 0.3618, 0.2338, 0.095]], "relaxed_in": "r²SCAN+U+rVV10 (U = 2.5 eV on Fe)", "starting_structure": "a measured one from the Crystallography Open Database"}, "ground_state": {"method": "r²SCAN+U+rVV10", "program": "our DFT code", "energy_above_hull_meV_per_atom": 88, "magnetic_order": "antiferromagnetic"}, "notes_on_the_results": {"notes": ["The remaining notes are on the crystal's structure and ground state.", "One compound that might be among its lowest competing phases, Fe₇S₈ (from the Materials Project, space group P3_121, with 45 atoms in its primitive cell), went uncalculated, so the energy above the hull may be too low."]}, "run_times": {"this_property": ["Our DFT code, r²SCAN+U+rVV10 single point with Bader charges (50 atoms, 96 k-points, spin-polarised): 70 s on 16 vCPUs (AMD EPYC)."]}}